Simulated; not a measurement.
{"formula": "AgZnAsO4", "space_group": "I-4", "property": "shifts of the vibrations at Γ with pressure", "method": {"name": "harmonic modes at Γ, from force constants by perturbation theory in r²SCAN, in cells with 2% less and more volume, with the shape and atoms relaxed", "program": "The DFT code, with our own scripts for the modes and their slopes", "known_error": "In our tests on 14 insulators without moments, half of 62 measured slopes, all under 10 cm⁻¹ per GPa, were met within 0.4, and nine in ten within 1.1."}, "notes": ["A Grüneisen parameter is −d ln ν/d ln V, and a slope is that times the frequency over the bulk modulus, both at zero pressure and 0 K.", "In our tests, two codes' Grüneisen parameters differed by up to 0.15 for lines above 170 cm⁻¹, and mostly by up to 0.4 for those from 90 to 150, and none under 90 was compared. For a line near 90 cm⁻¹ that pressure softens fast, they were −5.9 and −4.4.", "Polar modes are taken at their transverse frequencies.", "The remaining notes are on the crystal's structure and ground state.", "r²SCAN puts Cu's and Ag's filled d levels too high, so such a compound's gap is typically 0.8 to 1.5 eV too narrow, and can close."], "values": {"highest_mode_slope_cm-1_per_GPa": 1.4, "highest_mode_gruneisen_parameter": 0.07, "least_gruneisen_parameter_of_modes_from_50_cm-1": -1.77, "modes": [{"frequency_cm-1": 54, "symmetry": "B", "allowed_in": "Raman and infrared", "gruneisen_parameter": 3.6, "slope_cm-1_per_GPa": 4.9, "kinetic_energy_and_motion": "Ag 65%, As 16%"}, {"frequency_cm-1": 71, "symmetry": "E", "allowed_in": "Raman and infrared", "gruneisen_parameter": 0.0, "slope_cm-1_per_GPa": -0.1, "kinetic_energy_and_motion": "Ag 48%, Zn 24%, O 23%"}, {"frequency_cm-1": 181, "symmetry": "B", "allowed_in": "Raman and infrared", "gruneisen_parameter": -1.77, "slope_cm-1_per_GPa": -8.1, "kinetic_energy_and_motion": "Zn 60%, O 31%"}, {"frequency_cm-1": 194, "symmetry": "E", "allowed_in": "Raman and infrared", "gruneisen_parameter": 0.91, "slope_cm-1_per_GPa": 4.5, "kinetic_energy_and_motion": "O 61%, Ag 17%"}, {"frequency_cm-1": 235, "symmetry": "E", "allowed_in": "Raman and infrared", "gruneisen_parameter": 0.99, "slope_cm-1_per_GPa": 5.9, "kinetic_energy_and_motion": "O 40%, Zn 36%, As 24%"}, {"frequency_cm-1": 274, "symmetry": "A", "allowed_in": "Raman", "gruneisen_parameter": 0.69, "slope_cm-1_per_GPa": 4.8, "kinetic_energy_and_motion": "O 100%"}, {"frequency_cm-1": 360, "symmetry": "B", "allowed_in": "Raman and infrared", "gruneisen_parameter": -0.03, "slope_cm-1_per_GPa": -0.3, "kinetic_energy_and_motion": "O 65%, As 32%; bends AsO₄ groups"}, {"frequency_cm-1": 402, "symmetry": "A", "allowed_in": "Raman", "gruneisen_parameter": 0.41, "slope_cm-1_per_GPa": 4.2, "kinetic_energy_and_motion": "O 100%"}, {"frequency_cm-1": 451, "symmetry": "B", "allowed_in": "Raman and infrared", "gruneisen_parameter": 0.51, "slope_cm-1_per_GPa": 5.8, "kinetic_energy_and_motion": "O 91%; bends AsO₄ groups"}, {"frequency_cm-1": 464, "symmetry": "E", "allowed_in": "Raman and infrared", "gruneisen_parameter": 0.67, "slope_cm-1_per_GPa": 8.0, "kinetic_energy_and_motion": "O 72%, As 18%; bends AsO₄ groups"}, {"frequency_cm-1": 784, "symmetry": "B", "allowed_in": "Raman and infrared", "gruneisen_parameter": 0.05, "slope_cm-1_per_GPa": 1.0, "kinetic_energy_and_motion": "O 82%, As 18%; stretches As–O antisymmetrically"}, {"frequency_cm-1": 800, "symmetry": "E", "allowed_in": "Raman and infrared", "gruneisen_parameter": 0.24, "slope_cm-1_per_GPa": 4.9, "kinetic_energy_and_motion": "O 83%, As 17%; stretches As–O antisymmetrically"}, {"frequency_cm-1": 831, "symmetry": "A", "allowed_in": "Raman", "gruneisen_parameter": 0.07, "slope_cm-1_per_GPa": 1.4, "kinetic_energy_and_motion": "O 100%; stretches As–O symmetrically"}], "bulk_modulus_GPa": 39, "percent_change_of_axes_for_1_percent_of_volume": {"a": -0.03, "c": 1.06}}, "structure": {"cell": {"a": 5.048, "c": 8.002}, "sites": [["Ag", "2a", 0, 0, 0], ["Zn", "2c", 0, 0.5, 0.25], ["As", "2b", 0, 0, 0.5], ["O", "8g", 0.1661, 0.2216, 0.3805]], "relaxed_in": "r²SCAN", "starting_structure": "a calculated one from the Alexandria database"}, "ground_state": {"method": "r²SCAN", "program": "dft", "energy_above_hull_meV_per_atom": 19, "magnetic_order": "none"}, "notes_on_the_results": {"notes": ["A separate calculation of its harmonic spectrum, by frozen waves, found no imaginary mode at its own wavevectors."]}, "run_times": {"this_property": ["r²SCAN relaxation in a fixed cell, 5 runs (7 atoms, 432 k-points): from 6 s (1 step) to 13 s (4 steps) on 16 vCPUs (AMD EPYC), summing to 50 s.", "r²SCAN DFPT Γ-point phonons with their ground state, 3 runs (7 atoms, 144 k-points): 11 to 22 s each on 16 vCPUs (Intel Xeon), summing to 50 s.", "Together these used 27 vCPU-minutes."]}}